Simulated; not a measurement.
{"formula": "YPdPtAl", "space_group": "P-6m2", "property": "relaxed structure and formation energy", "method": {"name": "r²SCAN", "program": "our DFT code", "known_error": "On alloys and other crystals with few anions or none in our tests, it missed measured formation enthalpies by 0.05 eV per atom and volumes by 1.5% on average. Its competing phases and elements may have used any of our builds. Put on one zero, their energies agreed within 0.13 meV per atom in nine of ten, but about one magnetic run in fifty ended in another state."}, "notes": ["A learned potential took the relaxation's first steps, and DFT finished it. No distortion of lower symmetry was looked for, except any that an order of spins or orbitals brings, so the crystal may be unstable against one.", "The values with spin–orbit coupling rest on a further run, with no atom moved. All the others leave it out. In our tests on six compounds, our DFT code and VASP differed by 0.01 eV per atom on average in the coupling's effect on the formation energy.", "The hull is built from a list of measured and predicted phases of these elements, in the same method. Most of those were relaxed by a learned potential and then loosely by DFT, which in a few left the potential's cell as it was.", "In our tests the cohesive energies of 22 transition metals missed by 0.4 eV per atom on average, and a compound carries its elements' errors in proportion.", "The states at the Fermi level are averaged over about 0.1 eV.", "A label such as Y1 counts that element's sites, in the structure's order.", "The formation energy is relative to hcp Y (ferromagnetic in r²SCAN, unlike the real metal; the moments lower that metal by about 40 meV per Y atom), fcc Pd (ferromagnetic in r²SCAN, unlike the real metal; the moments lower that metal by about 10 meV per Pd atom), fcc Pt and fcc Al.", "Our list of phases has no other structure of this formula, so none was compared."], "values": {"formation_energy_eV_per_atom": -1.128, "energy_above_hull_meV_per_atom": 19, "cohesive_energy_eV_per_atom": 5.5, "band_gap_eV": 0.0, "states_at_fermi_level_per_eV_per_atom": 0.51, "unenhanced_sommerfeld_coefficient_mJ_per_K2_per_mol_of_atoms": 1.19, "density_g_per_cm3": 9.27, "volume_Å3_per_atom": 18.7, "magnetic_order": "none", "formation_energy_with_spin_orbit_eV_per_atom": -1.114, "band_gap_with_spin_orbit_eV": 0.0, "states_at_fermi_level_with_spin_orbit_per_eV_per_atom": 0.51, "dimensions_of_bonding": 3, "is_polar": false, "nearest_neighbours_Å": {"Pt–Al": 2.58, "Pd–Al": 2.63, "Y–Pd": 2.94, "Y–Pt": 2.98}, "neighbours": {"Y1": "6 Pt at 2.98 Å, 2 Pd at 3.07 Å and 6 Al at 3.36 Å", "Y2": "6 Pd at 2.94 Å, 2 Pt at 2.99 Å and 6 Al at 3.44 Å", "Pd": "3 Al at 2.63 Å, 3 Pt at 2.89 Å, 4 Y (3 at 2.94 and 1 at 3.07 Å) and 1 Pd at 3.08 Å", "Pt": "3 Al at 2.58 Å, 3 Pd at 2.89 Å, 4 Y (3 at 2.98 and 1 at 2.99 Å) and 1 Pt at 3.24 Å", "Al": "3 Pt at 2.58 Å, 3 Pd at 2.63 Å and 6 Y (3 at 3.36 and 3 at 3.44 Å) [distorted icosahedron]"}, "lowest_mixture_of_other_formulas": [{"formula": "YPd5Al2", "space_group": "I4/mmm", "share_of_atoms": 0.4, "formation_energy_eV_per_atom": -0.957, "structure_is_from": "the Materials Project"}, {"formula": "Y2Pt4Al3", "space_group": "Cmce", "share_of_atoms": 0.225, "formation_energy_eV_per_atom": -1.257, "structure_is_from": "Alexandria"}, {"formula": "YPtAl", "space_group": "Pnma", "share_of_atoms": 0.225, "formation_energy_eV_per_atom": -1.241, "structure_is_from": "the Materials Project"}, {"formula": "YPt", "space_group": "Pnma", "share_of_atoms": 0.15, "formation_energy_eV_per_atom": -1.351, "structure_is_from": "the Materials Project"}], "energy_above_that_mixture_meV_per_atom": 19}, "structure": {"cell": {"a": 4.329, "c": 9.217}, "sites": [["Y", "1a", 0, 0, 0], ["Y", "1d", "1/3", "2/3", 0.5], ["Pd", "2g", 0, 0, 0.333], ["Pt", "2h", "1/3", "2/3", 0.1755], ["Al", "2i", "2/3", "1/3", 0.2436]], "relaxed_in": "r²SCAN", "before_relaxation": {"source": "a calculated one from the Open Quantum Materials Database", "space_group": "P-6m2", "cell": {"a": 4.356, "c": 9.223}, "sites": [["Y", "1a", 0, 0, 0], ["Y", "1d", "1/3", "2/3", 0.5], ["Pd", "2g", 0, 0, 0.3346], ["Pt", "2h", "1/3", "2/3", 0.1743], ["Al", "2i", "2/3", "1/3", 0.2434]]}}, "notes_on_the_results": {"notes": ["No lower state came from starting with parallel or opposed spins."]}, "run_times": {"relaxation_and_ground_state": ["The learned potential PET-MAD, first guess at the structure, which DFT may not use (8 atoms): 12 s on 4 vCPUs (AMD EPYC).", "Our DFT code, r²SCAN single point, 8 runs: from 8 s (8 atoms, 256 k-points, light settings) to 34 s (16 atoms, 128 k-points, spin-polarised, light settings) on 4 vCPUs, summing to 2.1 min.", "Our DFT code, r²SCAN single point, 2 runs (16 atoms, 128 k-points, spin-polarised, light settings): 18 to 19 s each on 16 vCPUs.", "Our DFT code, r²SCAN relaxation (8 atoms, 324 k-points, 5 steps): 17 s on 4 vCPUs (Intel Xeon).", "Our DFT code, r²SCAN single point with band energies (8 atoms, 405 k-points, bands at 128 k-points): 26 s on 4 vCPUs (Intel Xeon).", "Our DFT code, r²SCAN single point with density of states (8 atoms, 196 k-points, 1,568-point k-mesh for the density of states): 20 s on 4 vCPUs (Intel Xeon).", "Our DFT code, r²SCAN+SOC single point with density of states (8 atoms, 196 k-points, 1,568-point k-mesh for the density of states): 19 s on 16 vCPUs (AMD EPYC).", "Together these used 28 vCPU-minutes."]}}